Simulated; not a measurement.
{"formula": "CsTmS2", "space_group": "R-3m", "property": "point defect", "of": {"defect": "Pr on Tm's site"}, "method": {"name": "HSE06 supercell at one k-point, with the atoms held where r²SCAN+rVV10 left them after a search in PBEsol, and corrected for its size, with the 4f electrons of Pr held in the core, as many as Pr³⁺ has", "program": "VASP 6.6.1, with our DFT code for the band gap and the permittivities, and pydefect 0.10.1 for the correction", "known_error": "This sort of defect wasn't checked systematically, but donors' levels deeper than 0.1 eV were 0.3 eV from measured ones on average, and anion vacancies' 0.5 eV; any level at which the 4f shell of Pr gains or loses an electron is missing, and so is any charge that needs one."}, "notes": ["Charges from +2 to −2 were calculated, in a supercell of 48 atoms whose images lie 11.5 Å apart. There, at one mean-value k-point, away from Γ, VASP relaxed 15 defect structures with PBEsol, and then, with r²SCAN+rVV10, the best at each charge that the defect held. A relaxation stops, often at its first step in the second functional, once it is predicted to gain under 4 meV more in the first or 8 meV in the second, and that gain is counted. One that runs out of steps may have up to 50 meV left. The size correction (after Kumagai and Oba) uses a static permittivity of 8.8 to 12.7 by axis.", "The 4f electrons of Pr are held in the core, so any band edge, level or trapping that they would bring is left out.", "An electron that might trap itself beside it wasn't sought. Only the nearest neighbours are listed, so longer bonds may be left out.", "The remaining notes are on the crystal's structure and ground state.", "Tm is calculated as trivalent, with its 4f electrons held in the core, so their moment and levels are left out. Its PAW file is pslibrary's, regenerated with an added f projector that was set by agreement with VASP.", "Tm's empty 4f level may really lie below the conduction band, and narrow the gap.", "The gap in r²SCAN+rVV10 is usually too narrow, unless a real 4f level lies inside it."], "caution": "Some of these results are doubtful; see the notes after them.", "structure": {"cell": {"a": 3.995, "c": 23.999}, "sites": [["Cs", "3a", 0, 0, 0], ["Tm", "3b", 0, 0, 0.5], ["S", "6c", 0, 0, 0.2269]], "relaxed_in": "r²SCAN+rVV10", "starting_structure": "a calculated one from the Materials Project"}, "values": {"host_band_gap_eV": 3.0, "stable_charges": [0], "transition_levels": []}, "ground_state": {"method": "r²SCAN+rVV10", "program": "our DFT code", "energy_above_hull_meV_per_atom": 0, "magnetic_order_without_4f_moments": "none"}, "notes_on_the_results": {"notes": ["VASP then ran HSE06 on one of the defect's structures and on the perfect cell, with the atoms held. Those are the states that were stable in r²SCAN or might become so, and the hybrid hasn't tested any other charge. The valence-band top is the perfect cell's highest level, moved by r²SCAN's step from its k-point to the true top, and the gap of 3.0 eV is HSE06's by our DFT code. The 4f electrons of Tm are held in the core, so any band edge, level or trapping that they would bring is left out.", "The defect is neutral at every Fermi level, with no level found in the gap. No positive state was found to be stable in the gap. No negative state was found to be stable in the gap.", "Counting from the valence-band top, the study from r²SCAN+rVV10's energies, in the same gap, has no level in the gap.", "At a charge of 0, it has 6 S at 2.84 Å, where Tm had 6 S at 2.72 Å.", "HSE06 often makes so wide a gap too narrow, by a few tenths of an eV or, in the widest, by over 2 eV, so levels may lie further from one edge or both than is given, and one just inside the true gap may be missed.", "Another form of this crystal is 2 meV per atom lower, so this one may be unstable to a distortion that this supercell can't hold."]}, "run_times": {"this_property": ["Our DFT code, r²SCAN single point, 2 runs (4 atoms): 5 s (100 k-points) and 6 s (392 k-points) on 4 vCPUs (AMD EPYC).", "Our DFT code, r²SCAN single point with band energies, 3 runs (4 atoms): from 6 s (100 k-points, bands at 13 k-points) to 7 s (100 k-points, bands at 60 k-points) on 4 vCPUs (AMD EPYC), summing to 19 s.", "Our DFT code, HSE06 single point with band energies (4 atoms, 100 k-points, bands at 1 k-point): 16 s on 16 vCPUs (AMD EPYC).", "Our DFT code, r²SCAN DFPT Γ-point phonons, permittivity and Born charges with their ground state (4 atoms, 100 k-points, 240-point k-mesh for the field's response in a reduced basis, 1,600-point k-mesh for the sum of the electric susceptibility): 3.3 min on 4 vCPUs (AMD EPYC).", "pydefect, finite-size charge corrections, 17 runs: 2 to 4 s each on 4 vCPUs, summing to 39 s.", "Its runs, timed or not, include those on the perfect crystal, and the semilocal search for the defect's structures."]}}